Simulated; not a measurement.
{"formula": "InTe", "space_group": "P-6m2", "property": "relaxed structure and formation energy", "method": {"name": "r²SCAN+rVV10", "program": "dft", "known_error": "On layered crystals in our tests, it missed measured formation enthalpies by 0.08 eV per atom and volumes by 1.9% on average. Its competing phases and elements may have used any of our builds. Put on one zero, their energies agreed within 0.13 meV per atom in nine of ten, but about one magnetic run in fifty ended in another state."}, "notes": ["A learned potential took the relaxation's first steps, and DFT finished it. No distortion of lower symmetry was looked for, except any that an order of spins or orbitals brings, so the crystal may be unstable against one.", "The values with spin–orbit coupling rest on a further run, with no atom moved. All the others leave it out.", "The hull is built from a list of measured and predicted phases of these elements, in the same method. Most of those were relaxed by a learned potential and then loosely by DFT, which in a few left the potential's cell as it was.", "A label such as In1 counts that element's sites, in the structure's order.", "The formation energy is relative to fcc In and trigonal Te.", "Without spin–orbit coupling, a narrow gap in r²SCAN+rVV10 of a compound of Sb, Te, Hg or Tl can be too wide as well as too narrow."], "structure": {"cell": {"a": 4.312, "c": 17.774}, "sites": [["In", "2g", 0, 0, 0.0782], ["In", "2h", "1/3", "2/3", 0.4218], ["Te", "2g", 0, 0, 0.3443], ["Te", "2i", "2/3", "1/3", 0.1558]], "relaxed_in": "r²SCAN+rVV10", "before_relaxation": {"source": "a guess, made by putting other elements into another crystal's structure, and relaxing or resizing it with learned potentials", "space_group": "P-6m2", "cell": {"a": 4.308, "c": 18.694}, "sites": [["In", "2g", 0, 0, 0.0752], ["In", "2h", "1/3", "2/3", 0.4248], ["Te", "2g", 0, 0, 0.35], ["Te", "2i", "2/3", "1/3", 0.15]]}}, "values": {"formation_energy_eV_per_atom": -0.438, "energy_above_hull_meV_per_atom": 0, "cohesive_energy_eV_per_atom": 3.01, "band_gap_eV": 0.75, "gap_is_direct": true, "least_direct_gap_eV": 0.75, "density_g_per_cm3": 5.63, "volume_Å3_per_atom": 35.77, "magnetic_order": "none", "formation_energy_with_spin_orbit_eV_per_atom": -0.434, "band_gap_with_spin_orbit_eV": 0.66, "least_direct_gap_with_spin_orbit_eV": 0.66, "dimensions_of_bonding": 2, "is_polar": false, "nearest_neighbours_Å": {"In–In": 2.78, "In–Te": 2.85}, "neighbours": {"In1": "1 In at 2.78 Å and 3 Te at 2.85 Å [InTe₃, with angles of 98°]", "In2": "1 In at 2.78 Å and 3 Te at 2.85 Å [InTe₃, with angles of 99°]", "Te1": "3 In at 2.85 Å", "Te2": "3 In at 2.85 Å"}, "lowest_mixture_of_other_formulas": [{"formula": "In4Te3", "space_group": "Pnnm", "share_of_atoms": 0.553, "formation_energy_eV_per_atom": -0.377, "structure_is_from": "the Materials Project"}, {"formula": "In7Te10", "space_group": "R32", "share_of_atoms": 0.447, "formation_energy_eV_per_atom": -0.424, "structure_is_from": "the Materials Project"}], "energy_above_that_mixture_meV_per_atom": -41}, "measured": ["Measured on InTe (I4/mcm): band gap 0.22 eV (polycrystal, optical absorption).", "Measured on InTe (tetragonal TlSe-type, I4/mcm): band gap 0.4 eV (77 K, scanning tunnelling spectroscopy).", "Measured on InTe (tetragonal, I4/mcm): density 6.29 g/cm³.", "Measured on InTe (I4/mcm): density 6.29 g/cm³ (298 K).", "Measured on InTe (I4/mcm): formation enthalpy -17.2 kcal/mol (298 K).", "Measured on InTe (I4/mcm): formation enthalpy -17.2 kcal/mol, or -0.373 eV/atom (298 K).", "Measured on InTe (Fm-3m): volume 29.22 Å³/atom (diffraction)."], "notes_on_the_results": {"notes": ["Through its 3 Te, each In shares corners with 6 In (In–Te–In 98 to 99°).", "The strongest bonds, judged by their lengths, form layers, and the shortest contact between those is Te–Te at 4.17 Å.", "Another structure of this formula, one built by analogy with a form of InSe, in space group R3m, is level with the crystal, and has nearly the same volume.", "No moments survive from a start with parallel spins.", "The band gap is direct, at Γ."]}, "run_times": {"relaxation_and_ground_state": ["The learned potential PET-MAD, first guess at the structure, which DFT may not use (8 atoms): 15 s on 4 vCPUs (Intel Xeon).", "r²SCAN+rVV10 single point, 2 runs (8 atoms): 11 s (72 k-points) and 17 s (54 k-points, spin-polarised) on 4 vCPUs (AMD EPYC).", "r²SCAN+rVV10 relaxation (8 atoms, 98 k-points, 6 steps): 29 s on 4 vCPUs (AMD EPYC).", "r²SCAN+rVV10 relaxation (8 atoms, 243 k-points, 4 steps): 14 s on 16 vCPUs (AMD EPYC).", "r²SCAN+rVV10 single point with band energies (8 atoms, 98 k-points, bands at 62 k-points): 10 s on 16 vCPUs (AMD EPYC).", "r²SCAN+rVV10 single point with band energies, 2 runs (8 atoms, 98 k-points): 14 s (bands at 12 k-points) and 15 s (bands at 15 k-points) on 4 vCPUs (AMD EPYC).", "r²SCAN+rVV10+SOC single point with band energies (8 atoms, 72 k-points, bands at 10 k-points): 16 s on 16 vCPUs (AMD EPYC).", "Together these used 17 vCPU-minutes."]}}